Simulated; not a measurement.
{"formula": "Ni3Pt4", "space_group": "R3", "property": "magnetic ground state among collinear orders", "method": {"name": "r²SCAN", "program": "dft", "known_error": "On metals of V to Ni other than oxides and halides in our tests, it told rightly whether a magnet has a net moment or is an antiferromagnet in 82 of 96, made strong magnets' net moments 14% too large on average, and gave moments to 13 of 22 that have no magnetic order. Its competing phases and elements may have used one too. Put on one zero, their energies agreed within 0.13 meV per atom in nine of ten, but about one magnetic run in fifty ended in another state."}, "notes": ["The moments are spins alone, and a site's is that within a sphere whose radius is about 0.4 of its atom's shortest bond.", "A label such as Pt1 counts that element's sites, in the structure's order.", "The values with spin–orbit coupling rest on a further run, with no atom moved and the spins started along c. All the others leave it out.", "Moments that are too large can reverse the polarisation's sign, as they do in iron.", "In our tests r²SCAN made most magnetic metals' net moments too large, a few by over half. A weak moment can be several times too large, and even a large one may not be real."], "caution": "Some of these results are doubtful; see the notes after them.", "structure": {"cell": {"a": 7.074, "c": 6.581}, "sites": [["Ni", "9b", 0.0479, 0.2365, 0], ["Pt", "3a", 0, 0, 0.3213], ["Pt", "9b", 0.138, 0.7096, 0.3382]], "relaxed_in": "r²SCAN", "starting_structure": "a calculated one from the Alexandria database"}, "values": {"magnetic_order": "ferromagnetic", "kind_of_order_is_decided_in_this_method": true, "net_moment_μB_per_formula_unit": 4.17, "magnetisation_T": 0.51, "site_moments_μB": {"Ni": 1.01, "Pt1": 0.35, "Pt2": 0.35}, "spin_polarisation_at_fermi_level_percent": -63, "with_spin_orbit": {"sizes_of_spin_moments_μB": {"Ni": 0.97, "Pt": 0.32}, "net_spin_moment_μB_per_formula_unit": 3.95}, "without_it_on_the_same_k_points": {"sizes_of_spin_moments_μB": {"Ni": 1.01, "Pt": 0.36}, "net_spin_moment_μB_per_formula_unit": 4.18}, "list_of_orders": [{"order": "parallel spins", "energy_meV_per_magnetic_atom": 0}, {"order": "spins opposed in none of the Ni–Ni pairs at 2.65 Å and half at 2.69 Å (0.1 μB on Pt)", "energy_meV_per_magnetic_atom": 75}, {"order": "spins opposed in 1/3 of the Ni–Pt2 pairs at 2.64 Å, 2/3 of the Ni–Ni pairs at 2.65 Å and 2/3 at 2.69 Å (0.2 μB on only 1/3 of the Pt)", "energy_meV_per_magnetic_atom": 82}]}, "ground_state": {"method": "r²SCAN", "program": "dft", "energy_above_hull_meV_per_atom": 47}, "notes_on_the_results": {"notes": ["By their coarse meshes of k-points, the list's energies can be several meV off.", "The polarisation is averaged over about 0.1 eV, and is negative since it favours the minority spin.", "This is the lowest state found from 12 collinear starts. The list's distances and energies, per Ni, are from rougher runs with fewer k-points, on the structure relaxed from parallel spins. An order that turns over less often, as with two layers up and two down, lies closer to parallel spins, at +75 meV per Ni in the rougher runs, but isn't counted as the best other state. The list leaves out further states, from +83 up."]}}